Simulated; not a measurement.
{"formula": "AgAlS2", "space_group": "I-42d", "property": "dielectric response", "method": {"name": "r²SCAN perturbation theory, at 0 K", "program": "dft"}, "notes": ["The indices and the reflectance, at normal incidence, hold well below the gap and above the vibrations, and the polarisability is by Clausius and Mossotti's relation. A single permittivity is a mean over directions, and the single index and the reflectance follow from the mean electronic permittivity. The principal indices are listed lowest first, and the birefringence is their spread.", "Tensors have x along a and y in the plane of a and b, and a Born tensor is that of the atom at its site's listed position, with a row for each direction of the field.", "The listed frequencies are harmonic, at Γ and transverse, with each degenerate set given once. Stability away from Γ wasn't calculated.", "The static permittivity is for a cell that keeps its shape, so it leaves out any part from a piezoelectric strain.", "The remaining notes are on the crystal's structure and ground state.", "r²SCAN puts Cu's and Ag's filled d levels too high, so such a compound's gap is typically 0.6 to 1.1 eV too narrow, and can close."], "caution": "Some of these results are doubtful; see the notes after them.", "values": {"static_permittivity": 7.61, "electronic_permittivity": 5.26, "ionic_permittivity": 2.35, "refractive_index": 2.29, "principal_refractive_indices": [2.243, 2.318, 2.318], "birefringence": 0.075, "reflectance_below_the_gap": 0.154, "electronic_polarisability_Å3_per_formula_unit": 11.9, "static_permittivity_tensor": [[7.69, 0, 0], [0, 7.69, 0], [0, 0, 7.46]], "electronic_permittivity_tensor": [[5.37, 0, 0], [0, 5.37, 0], [0, 0, 5.03]], "born_charges_e": [{"site": "Ag", "mean": 1.02, "tensor": [[1.09, -0.06, 0], [0.06, 1.09, 0], [0, 0, 0.87]]}, {"site": "Al", "mean": 2.67, "tensor": [[2.66, -0.02, 0], [0.02, 2.66, 0], [0, 0, 2.69]]}, {"site": "S", "mean": -1.84, "tensor": [[-1.71, 0, 0], [0, -2.03, 0.68], [0, 0.6, -1.78]]}], "infrared_active_frequencies_cm-1": [37, 76, 115, 215, 218, 226, 426, 440, 441], "permittivity_that_each_adds": [0.02, 0.04, 0.3, 0.0, 0.28, 0.37, 0.37, 0.39, 0.58], "other_optical_frequencies_cm-1": [56, 241, 249, 293, 379, 415], "highest_polar_longitudinal_frequency_cm-1": 492}, "measured": ["Measured: refractive index 2.3 (chalcopyrite)."], "structure": {"cell": {"a": 5.73, "c": 10.345}, "sites": [["Ag", "4a", 0, 0, 0], ["Al", "4b", 0, 0, 0.5], ["S", "8d", 0.2952, 0.25, 0.125]], "relaxed_in": "r²SCAN", "starting_structure": "a calculated one from the Open Quantum Materials Database"}, "ground_state": {"method": "r²SCAN", "program": "dft", "energy_above_hull_meV_per_atom": 0, "magnetic_order": "none"}, "notes_on_the_results": {"notes": ["The k-mesh may be coarse for the vibrations. It wasn't refined further, since a small error in their forces would change the static permittivity by under 4%.", "Of the 2.35 that the ions add to the mean permittivity, 0.58 comes from the vibration at 441 cm⁻¹ (kinetic energy 52% S and 48% Al), 0.39 from that at 440 cm⁻¹ (55% S and 45% Al) and 0.37 from that at 226 cm⁻¹ (83% S and 13% Al). The lowest vibration that adds 0.1 or more is at 115 cm⁻¹ (43% Ag, 33% S and 24% Al), and adds 0.30. The polar vibrations' mean frequency, weighted by what each adds and taken over inverse squares, is 231 cm⁻¹. That leaves out those under 115 cm⁻¹, which together add only 0.06.", "The lowest optical vibration's kinetic energy is 84% Ag and 14% S, and the highest one's 52% S and 48% Al.", "The remaining notes are on the crystal's structure and ground state.", "The crystal's relaxation began in space group Cc with 8 atoms in the primitive cell, and ended within 0.03 Å of the higher symmetry of space group I-42d."], "on_the_method": {"known_error": "In our tests against measurements, in r²SCAN, electronic permittivities over 5, in transition metals' compounds, were typically 16% too high (12 crystals), and static ones under 20 in those compounds were 13% off (10, mostly measured at room temperature)."}}, "run_times": {"this_property": ["r²SCAN DFPT Γ-point phonons, permittivity and Born charges with their ground state (8 atoms, 100 k-points, further k-points of its own for the field's response): 36 s on 16 vCPUs (AMD EPYC)."]}}